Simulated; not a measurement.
{"material": "amorphous Ga₂O₃ on GaSb", "family": "amorphous insulators on silicon, germanium and other cubic channels", "design": {"channel": "GaSb", "host": "Ga", "guest": null, "share": 0.3, "nitrogen": 0}, "what": "one periodic stack of amorphous Ga₂O₃ and GaSb(001), with two interfaces", "formula": "Ga122O123Sb40", "method": "A stack is periodic, with two abrupt interfaces on GaSb(001), and has no native oxide, interlayer, hydrogen or fixed charge. Both of the channel's faces end in Ga. The insulator has just enough extra anions to take the electrons of the faces' cut bonds. The insulator was melted and quenched between the faces by the learned potential PET-MAD, with every mass set to 25 u, under restraints that keep the channel whole, its back bonds free of anions, the anions apart and the film unpolarised. Then r²SCAN relaxed it for up to about eight steps at one k-point, with the channel's inner planes held, and lined up the two sides by the potentials at their atoms. The insulator's edges are medians over 6 cells of the glass alone, which PET-MAD quenched and r²SCAN relaxed. They are from PBE0 with 1/ε∞ of exact exchange, in one snapshot of PET-MAD's zero-point and 300 K vibrations. The channel's edges are HSE06's at r²SCAN's lattice, with the valence edge raised as spin–orbit coupling raises r²SCAN's. The code is our DFT code, but for the channel's lattice and spin–orbit shift and the glass's ε∞, which are VASP's.", "check_against_measurements": {"summary": "This method failed its check, against internal photoemission from one group on 12 channels and photoemission from seven groups on silicon. Between channels, a change in the insulator's conduction edge over the channel's valence edge was 0.68 eV off (root mean square), where 0.5 was allowed and predicting no change gives 0.70. A change of insulator was 0.69 eV off for electrons, against 0.64, and 0.87 for holes, against 0.92. Without silica, both were about twice as far off as predicting no change. Against internal photoemission, the conduction edges of insulators other than silica lay 0.5 eV too low on silicon, on average, and 0.5 eV too high on germanium. Barriers for holes were 0.7 eV too high on average, and Al₂O₃'s and HfO₂'s on silicon 0.9 to 2.3 eV too high. Nine of the alloy channels weren't compared, SiGe among them. The channel's gap, which the barrier for electrons subtracts, is unchecked, as are the density, the permittivity and the bonds.", "properties": {}}, "caveats": ["The potential feels no long-range field, and it sets where the ions near the interface end up, and so the interface's dipole. Melting eight pairs again in r²SCAN moved their mean barriers by up to 0.7 eV, and the standard errors leave that out.", "A stack has a gap if r²SCAN gives it over 0.3 eV at its one k-point. The others are averaged in, and the mean is unsound if they are the majority.", "By our own rule, a cell is partly crystallised if its cations' strongest Bragg peak is over half a perfect crystal's. Glassy ones have 0.15 to 0.4 of it, and some lie between.", "The hybrid's gaps of these glasses can miss those of real films by about 2 eV either way. Silica's is 9.9 eV against a measured 8.9 (Afanas'ev and Stesmans, 2000)."], "this_stack": {"electron_barrier_ev": 0.459, "hole_barrier_ev": 3.71, "r2scan_gap_at_one_k_point_ev": 0.786}, "mean_of_all_stacks": {"electron_barrier_ev": -0.024, "hole_barrier_ev": 4.194, "percent_with_a_gap": 70.0}, "partly_crystallised": false, "strongest_bragg_peak_of_the_cations": 0.19, "mean_atom_of_the_channel_faces": {"bonds_to_insulator_anions": 2.062, "bonds_to_insulator_cations": 0.312, "bonds_along_the_face": 0.0, "share_with_under_four_bonds": 0.062}, "largest_force_left_ev_angstrom": 0.073, "quench_ps": 15.0, "structure_from_learned_potential": {"lattice_angstrom": [[12.272, 0.0, 0.0], [0.0, 12.272, 0.0], [0.0, 0.0, 33.761]], "sites_fractional": [["Ga", 0.9668, 0.9834, 0.4467], ["Ga", 0.2556, 0.2825, 0.4612], ["Ga", 0.0145, 0.5297, 0.4618], ["Ga", 0.2229, 0.7189, 0.4582], ["Ga", 0.5525, 0.0305, 0.4597], ["Ga", 0.7482, 0.2615, 0.4718], ["Ga", 0.4708, 0.4736, 0.4476], ["Ga", 0.7665, 0.7635, 0.4482], ["Sb", 0.12, 0.3834, 0.4118], ["Sb", 0.3784, 0.1297, 0.419], ["Sb", 0.1279, 0.8737, 0.4122], ["Sb", 0.3667, 0.6259, 0.4077], ["Sb", 0.6371, 0.3757, 0.4133], ["Sb", 0.8659, 0.1404, 0.4095], ["Sb", 0.6262, 0.8821, 0.408], ["Sb", 0.8873, 0.6286, 0.4078], ["Ga", 0.0018, 0.2516, 0.3651], ["Ga", 0.2581, 0.0051, 0.3679], ["Ga", 0.006, 0.7539, 0.3631], ["Ga", 0.2445, 0.4973, 0.3633], ["Ga", 0.502, 0.2482, 0.3679], ["Ga", 0.7534, 0.0069, 0.3636], ["Ga", 0.4996, 0.7526, 0.3645], ["Ga", 0.755, 0.5034, 0.3652], ["Sb", 0.125, 0.125, 0.3181], ["Sb", 0.375, 0.375, 0.3181], ["Sb", 0.125, 0.625, 0.3181], ["Sb", 0.375, 0.875, 0.3181], ["Sb", 0.625, 0.125, 0.3181], ["Sb", 0.875, 0.375, 0.3181], ["Sb", 0.625, 0.625, 0.3181], ["Sb", 0.875, 0.875, 0.3181], ["Ga", 0.0, 0.0, 0.2726], ["Ga", 0.25, 0.25, 0.2726], ["Ga", 0.0, 0.5, 0.2726], ["Ga", 0.25, 0.75, 0.2726], ["Ga", 0.5, 0.0, 0.2726], ["Ga", 0.75, 0.25, 0.2726], ["Ga", 0.5, 0.5, 0.2726], ["Ga", 0.75, 0.75, 0.2726], ["Sb", 0.125, 0.375, 0.2272], ["Sb", 0.375, 0.125, 0.2272], ["Sb", 0.125, 0.875, 0.2272], ["Sb", 0.375, 0.625, 0.2272], ["Sb", 0.625, 0.375, 0.2272], ["Sb", 0.875, 0.125, 0.2272], ["Sb", 0.625, 0.875, 0.2272], ["Sb", 0.875, 0.625, 0.2272], ["Ga", 0.0, 0.25, 0.1817], ["Ga", 0.25, 0.0, 0.1817], ["Ga", 0.0, 0.75, 0.1817], ["Ga", 0.25, 0.5, 0.1817], ["Ga", 0.5, 0.25, 0.1817], ["Ga", 0.75, 0.0, 0.1817], ["Ga", 0.5, 0.75, 0.1817], ["Ga", 0.75, 0.5, 0.1817], ["Sb", 0.125, 0.125, 0.1363], ["Sb", 0.375, 0.375, 0.1363], ["Sb", 0.125, 0.625, 0.1363], ["Sb", 0.375, 0.875, 0.1363], ["Sb", 0.625, 0.125, 0.1363], ["Sb", 0.875, 0.375, 0.1363], ["Sb", 0.625, 0.625, 0.1363], ["Sb", 0.875, 0.875, 0.1363], ["Ga", 0.9992, 0.0002, 0.0862], ["Ga", 0.2559, 0.239, 0.0915], ["Ga", 0.0083, 0.4894, 0.0906], ["Ga", 0.2479, 0.7542, 0.0932], ["Ga", 0.5067, 0.9935, 0.0906], ["Ga", 0.7539, 0.2457, 0.0868], ["Ga", 0.5053, 0.4956, 0.0903], ["Ga", 0.7533, 0.7456, 0.0901], ["Sb", 0.1251, 0.3506, 0.0469], ["Sb", 0.3811, 0.1144, 0.0441], ["Sb", 0.1391, 0.8697, 0.0405], ["Sb", 0.3707, 0.6244, 0.0527], ["Sb", 0.6233, 0.372, 0.04], ["Sb", 0.883, 0.1286, 0.0366], ["Sb", 0.6219, 0.8613, 0.0445], ["Sb", 0.8911, 0.6254, 0.0455], ["Ga", 0.9957, 0.2841, 0.9838], ["Ga", 0.2942, 0.9643, 0.995], ["Ga", 0.0678, 0.6946, 0.0031], ["Ga", 0.2527, 0.4887, 0.0106], ["Ga", 0.5144, 0.2178, 0.9947], ["Ga", 0.7272, 0.0083, 0.0024], ["Ga", 0.479, 0.74, 0.001], ["Ga", 0.7844, 0.4839, 0.002], ["Ga", 0.4701, 0.484, 0.8445], ["O", 0.2752, 0.7362, 0.5108], ["Ga", 0.1885, 0.9063, 0.8519], ["O", 0.5897, 0.5932, 0.8401], ["O", 0.4359, 0.6993, 0.7568], ["Ga", 0.764, 0.5702, 0.5888], ["O", 0.0919, 0.4683, 0.7121], ["O", 0.3959, 0.0672, 0.7123], ["Ga", 0.9551, 0.9901, 0.8411], ["O", 0.5286, 0.6668, 0.6222], ["Ga", 0.3238, 0.8806, 0.7842], ["Ga", 0.5934, 0.88, 0.5466], ["O", 0.4153, 0.8705, 0.5869], ["Ga", 0.1773, 0.3375, 0.5491], ["Ga", 0.0912, 0.16, 0.6902], ["Ga", 0.4118, 0.7571, 0.7068], ["O", 0.7907, 0.0665, 0.7214], ["O", 0.0587, 0.3497, 0.8693], ["O", 0.3282, 0.6407, 0.5761], ["Ga", 0.5139, 0.8165, 0.6318], ["Ga", 0.8926, 0.6925, 0.6518], ["O", 0.9847, 0.026, 0.4994], ["Ga", 0.4144, 0.4988, 0.6914], ["Ga", 0.9667, 0.7585, 0.7402], ["Ga", 0.7253, 0.612, 0.8109], ["O", 0.3969, 0.866, 0.6621], ["Ga", 0.774, 0.3756, 0.6341], ["O", 0.7992, 0.0643, 0.5345], ["Ga", 0.4389, 0.115, 0.7635], ["O", 0.2792, 0.2777, 0.5807], ["Ga", 0.3326, 0.39, 0.7763], ["O", 0.9461, 0.8644, 0.5592], ["O", 0.7417, 0.8528, 0.5406], ["O", 0.9533, 0.5505, 0.637], ["O", 0.1228, 0.5556, 0.9959], ["O", 0.1959, 0.4637, 0.7877], ["Ga", 0.3354, 0.5584, 0.9238], ["O", 0.195, 0.4836, 0.6348], ["O", 0.9764, 0.1704, 0.5773], ["Ga", 0.7285, 0.1566, 0.7708], ["Ga", 0.8435, 0.3981, 0.7701], ["Ga", 0.3548, 0.1206, 0.9144], ["O", 0.0844, 0.3823, 0.9529], ["O", 0.0624, 0.5631, 0.8368], ["O", 0.6597, 0.5409, 0.5512], ["Ga", 0.0809, 0.5329, 0.9379], ["O", 0.5921, 0.0411, 0.6653], ["O", 0.5589, 0.3568, 0.8574], ["O", 0.8305, 0.8207, 0.7518], ["O", 0.617, 0.1076, 0.9837], ["Ga", 0.5828, 0.5295, 0.9394], ["Ga", 0.1254, 0.0784, 0.7784], ["O", 0.9688, 0.6648, 0.6984], ["O", 0.8883, 0.2748, 0.5046], ["O", 0.1677, 0.2617, 0.5036], ["O", 0.2567, 0.046, 0.9491], ["O", 0.8387, 0.5991, 0.8483], ["Ga", 0.6998, 0.3563, 0.8378], ["O", 0.6597, 0.1322, 0.473], ["Ga", 0.2913, 0.9108, 0.6202], ["O", 0.4708, 0.5166, 0.9026], ["Ga", 0.8633, 0.9297, 0.5174], ["O", 0.7835, 0.2782, 0.7451], ["O", 0.0856, 0.004, 0.8747], ["O", 0.985, 0.8127, 0.6343], ["O", 0.2388, 0.2119, 0.8943], ["O", 0.9938, 0.2283, 0.72], ["Ga", 0.3865, 0.6028, 0.6227], ["O", 0.6401, 0.3354, 0.6106], ["O", 0.4742, 0.8042, 0.8685], ["O", 0.057, 0.9212, 0.9517], ["O", 0.1432, 0.1958, 0.8135], ["O", 0.6934, 0.7775, 0.8223], ["O", 0.7753, 0.022, 0.7957], ["O", 0.8529, 0.3955, 0.6815], ["Ga", 0.0633, 0.7968, 0.5843], ["Ga", 0.6267, 0.6243, 0.6656], ["O", 0.4795, 0.9973, 0.9157], ["Ga", 0.5304, 0.5864, 0.7586], ["Ga", 0.8843, 0.9702, 0.7522], ["O", 0.8194, 0.423, 0.5795], ["O", 0.8096, 0.3783, 0.8755], ["O", 0.675, 0.2809, 0.522], ["O", 0.9728, 0.8479, 0.8206], ["Ga", 0.2826, 0.2089, 0.6259], ["O", 0.3415, 0.5742, 0.8438], ["Ga", 0.0064, 0.2448, 0.833], ["O", 0.1878, 0.2557, 0.6658], ["Ga", 0.3947, 0.4379, 0.5249], ["O", 0.9115, 0.1415, 0.8517], ["O", 0.3289, 0.7125, 0.9132], ["O", 0.6638, 0.1607, 0.8991], ["O", 0.8644, 0.873, 0.4666], ["O", 0.3251, 0.0621, 0.6324], ["O", 0.6738, 0.6421, 0.7599], ["O", 0.7196, 0.953, 0.948], ["O", 0.0138, 0.0658, 0.6561], ["O", 0.6978, 0.7377, 0.9038], ["Ga", 0.7803, 0.8672, 0.9081], ["O", 0.4058, 0.14, 0.8611], ["O", 0.9999, 0.8997, 0.72], ["Ga", 0.1057, 0.0444, 0.9287], ["O", 0.9297, 0.5047, 0.5039], ["Ga", 0.6555, 0.1211, 0.5307], ["Ga", 0.1236, 0.2895, 0.9131], ["O", 0.3182, 0.9394, 0.8795], ["O", 0.8587, 0.3654, 0.9743], ["Ga", 0.4513, 0.0958, 0.6619], ["Ga", 0.6024, 0.732, 0.8622], ["O", 0.7129, 0.5245, 0.6374], ["O", 0.5649, 0.7617, 0.6895], ["Ga", 0.8613, 0.2457, 0.6984], ["Ga", 0.6115, 0.0517, 0.9319], ["O", 0.3066, 0.8546, 0.7324], ["Ga", 0.0747, 0.5204, 0.6064], ["O", 0.1724, 0.0772, 0.7261], ["O", 0.5455, 0.6472, 0.9678], ["Ga", 0.9302, 0.1441, 0.5275], ["Ga", 0.7505, 0.0989, 0.8547], ["O", 0.1294, 0.6162, 0.4823], ["Ga", 0.6981, 0.766, 0.7271], ["O", 0.8194, 0.2144, 0.6462], ["Ga", 0.0746, 0.5282, 0.765], ["O", 0.6068, 0.1186, 0.5823], ["Ga", 0.0427, 0.7183, 0.8282], ["O", 0.7263, 0.4547, 0.7983], ["Ga", 0.9451, 0.4687, 0.8565], ["O", 0.923, 0.5102, 0.7506], ["Ga", 0.7881, 0.4019, 0.9273], ["Ga", 0.1998, 0.6148, 0.5351], ["O", 0.4307, 0.9858, 0.7957], ["Ga", 0.348, 0.7147, 0.8577], ["O", 0.5188, 0.7547, 0.5327], ["O", 0.0517, 0.4037, 0.5694], ["O", 0.4608, 0.219, 0.9401], ["Ga", 0.9536, 0.5078, 0.6932], ["Ga", 0.2069, 0.49, 0.8446], ["O", 0.2704, 0.7881, 0.8213], ["O", 0.197, 0.8559, 0.5833], ["Ga", 0.0404, 0.9182, 0.6681], ["Ga", 0.2724, 0.9765, 0.7039], ["O", 0.3941, 0.8557, 0.9745], ["Ga", 0.6455, 0.0183, 0.7162], ["O", 0.488, 0.3802, 0.5611], ["Ga", 0.3949, 0.8556, 0.9184], ["O", 0.9385, 0.3665, 0.8108], ["Ga", 0.4901, 0.3429, 0.6145], ["O", 0.3541, 0.6355, 0.6766], ["Ga", 0.9235, 0.3941, 0.5382], ["Ga", 0.6698, 0.9132, 0.8022], ["O", 0.0608, 0.6833, 0.7733], ["O", 0.189, 0.9186, 0.6641], ["O", 0.4843, 0.5391, 0.4984], ["Ga", 0.5617, 0.2788, 0.9042], ["O", 0.0683, 0.6867, 0.9487], ["O", 0.3201, 0.4092, 0.7172], ["O", 0.6929, 0.67, 0.4786], ["O", 0.556, 0.9961, 0.5151], ["O", 0.6106, 0.992, 0.8449], ["O", 0.82, 0.7036, 0.6015], ["O", 0.3446, 0.4813, 0.9694], ["O", 0.5537, 0.5318, 0.7057], ["O", 0.5872, 0.1269, 0.7498], ["O", 0.7569, 0.7066, 0.6797], ["Ga", 0.9079, 0.1122, 0.619], ["O", 0.8954, 0.7733, 0.9143], ["Ga", 0.0427, 0.8066, 0.9186], ["O", 0.0911, 0.6452, 0.573], ["O", 0.6335, 0.3785, 0.9375], ["O", 0.8219, 0.9707, 0.8729], ["Ga", 0.5943, 0.6336, 0.5139], ["Ga", 0.6691, 0.0297, 0.6165], ["O", 0.9821, 0.0442, 0.7857], ["O", 0.3793, 0.3699, 0.4751], ["Ga", 0.197, 0.4072, 0.6811], ["O", 0.2007, 0.5128, 0.9022], ["O", 0.6274, 0.8834, 0.6038], ["O", 0.4654, 0.4677, 0.7861], ["O", 0.4287, 0.2389, 0.6463], ["O", 0.7462, 0.5471, 0.9445], ["Ga", 0.8289, 0.6384, 0.9034], ["Ga", 0.4594, 0.9974, 0.8522], ["O", 0.8139, 0.9862, 0.619], ["O", 0.3571, 0.2297, 0.7827], ["Ga", 0.2885, 0.2238, 0.8377], ["Ga", 0.8158, 0.8507, 0.5892], ["Ga", 0.3724, 0.7677, 0.551], ["O", 0.3171, 0.3732, 0.8381], ["O", 0.6289, 0.8965, 0.7477], ["O", 0.1208, 0.7774, 0.8731], ["O", 0.0481, 0.1798, 0.9432], ["O", 0.7088, 0.2145, 0.821], ["O", 0.9422, 0.527, 0.9107], ["O", 0.2093, 0.9743, 0.8021], ["Ga", 0.6459, 0.387, 0.5574], ["O", 0.2523, 0.4712, 0.5359], ["O", 0.4256, 0.4616, 0.638]]}, "structure_after_r2scan": {"lattice_angstrom": [[12.272, 0.0, 0.0], [0.0, 12.272, 0.0], [0.0, 0.0, 33.761]], "sites_fractional": [["Ga", 0.9663, 0.9835, 0.4455], ["Ga", 0.254, 0.2833, 0.4596], ["Ga", 0.0112, 0.5327, 0.4605], ["Ga", 0.2205, 0.7211, 0.4567], ["Ga", 0.5461, 0.0324, 0.4577], ["Ga", 0.7434, 0.2626, 0.4691], ["Ga", 0.4667, 0.4769, 0.4462], ["Ga", 0.7634, 0.7651, 0.4469], ["Sb", 0.1176, 0.3853, 0.4119], ["Sb", 0.3758, 0.1313, 0.4185], ["Sb", 0.1264, 0.8754, 0.4117], ["Sb", 0.3633, 0.6277, 0.4068], ["Sb", 0.6341, 0.3803, 0.4132], ["Sb", 0.8646, 0.1413, 0.4094], ["Sb", 0.6237, 0.8841, 0.4076], ["Sb", 0.8855, 0.6313, 0.4073], ["Ga", 0.0018, 0.2524, 0.3648], ["Ga", 0.2577, 0.0053, 0.3672], ["Ga", 0.0062, 0.7543, 0.3625], ["Ga", 0.2429, 0.4966, 0.3628], ["Ga", 0.5023, 0.2494, 0.3677], ["Ga", 0.7525, 0.0065, 0.3632], ["Ga", 0.4993, 0.7526, 0.364], ["Ga", 0.755, 0.5042, 0.3648], ["Sb", 0.125, 0.125, 0.3181], ["Sb", 0.375, 0.375, 0.3181], ["Sb", 0.125, 0.625, 0.3181], ["Sb", 0.375, 0.875, 0.3181], ["Sb", 0.625, 0.125, 0.3181], ["Sb", 0.875, 0.375, 0.3181], ["Sb", 0.625, 0.625, 0.3181], ["Sb", 0.875, 0.875, 0.3181], ["Ga", 0.0, 0.0, 0.2726], ["Ga", 0.25, 0.25, 0.2726], ["Ga", 0.0, 0.5, 0.2726], ["Ga", 0.25, 0.75, 0.2726], ["Ga", 0.5, 0.0, 0.2726], ["Ga", 0.75, 0.25, 0.2726], ["Ga", 0.5, 0.5, 0.2726], ["Ga", 0.75, 0.75, 0.2726], ["Sb", 0.125, 0.375, 0.2272], ["Sb", 0.375, 0.125, 0.2272], ["Sb", 0.125, 0.875, 0.2272], ["Sb", 0.375, 0.625, 0.2272], ["Sb", 0.625, 0.375, 0.2272], ["Sb", 0.875, 0.125, 0.2272], ["Sb", 0.625, 0.875, 0.2272], ["Sb", 0.875, 0.625, 0.2272], ["Ga", 0.0, 0.25, 0.1817], ["Ga", 0.25, 0.0, 0.1817], ["Ga", 0.0, 0.75, 0.1817], ["Ga", 0.25, 0.5, 0.1817], ["Ga", 0.5, 0.25, 0.1817], ["Ga", 0.75, 0.0, 0.1817], ["Ga", 0.5, 0.75, 0.1817], ["Ga", 0.75, 0.5, 0.1817], ["Sb", 0.125, 0.125, 0.1363], ["Sb", 0.375, 0.375, 0.1363], ["Sb", 0.125, 0.625, 0.1363], ["Sb", 0.375, 0.875, 0.1363], ["Sb", 0.625, 0.125, 0.1363], ["Sb", 0.875, 0.375, 0.1363], ["Sb", 0.625, 0.625, 0.1363], ["Sb", 0.875, 0.875, 0.1363], ["Ga", 0.9965, 0.0042, 0.086], ["Ga", 0.2505, 0.2431, 0.0911], ["Ga", 0.0068, 0.4921, 0.0908], ["Ga", 0.2454, 0.7572, 0.0926], ["Ga", 0.5037, 0.9958, 0.0903], ["Ga", 0.7523, 0.2446, 0.0882], ["Ga", 0.4995, 0.5019, 0.0911], ["Ga", 0.7496, 0.7487, 0.0898], ["Sb", 0.1222, 0.3563, 0.0451], ["Sb", 0.3725, 0.1153, 0.0439], ["Sb", 0.1326, 0.873, 0.0398], ["Sb", 0.3683, 0.6295, 0.0508], ["Sb", 0.611, 0.3663, 0.0427], ["Sb", 0.8779, 0.1341, 0.035], ["Sb", 0.618, 0.8651, 0.0428], ["Sb", 0.8856, 0.6251, 0.0448], ["Ga", 0.989, 0.2901, 0.9827], ["Ga", 0.2824, 0.9725, 0.9935], ["Ga", 0.057, 0.7006, 0.0022], ["Ga", 0.2469, 0.497, 0.009], ["Ga", 0.5024, 0.2214, 0.9953], ["Ga", 0.719, 0.0167, 0.0015], ["Ga", 0.4708, 0.7521, 0.9989], ["Ga", 0.7842, 0.4595, 0.0137], ["Ga", 0.4595, 0.495, 0.8429], ["O", 0.2705, 0.7411, 0.5092], ["Ga", 0.1759, 0.9161, 0.8506], ["O", 0.5775, 0.6069, 0.8372], ["O", 0.4259, 0.7, 0.754], ["Ga", 0.7571, 0.5738, 0.5874], ["O", 0.0814, 0.4753, 0.7117], ["O", 0.3867, 0.0763, 0.7107], ["Ga", 0.9421, 0.0013, 0.839], ["O", 0.5223, 0.6717, 0.6205], ["Ga", 0.311, 0.8939, 0.7834], ["Ga", 0.5887, 0.8839, 0.5447], ["O", 0.4063, 0.8732, 0.5857], ["Ga", 0.1721, 0.3427, 0.5472], ["Ga", 0.0823, 0.1656, 0.6882], ["Ga", 0.4024, 0.7637, 0.7054], ["O", 0.7843, 0.0773, 0.7159], ["O", 0.0481, 0.3606, 0.8673], ["O", 0.3221, 0.6454, 0.5742], ["Ga", 0.5061, 0.8213, 0.6304], ["Ga", 0.8836, 0.6978, 0.6503], ["O", 0.9814, 0.029, 0.4981], ["Ga", 0.4058, 0.5054, 0.6897], ["Ga", 0.9546, 0.7683, 0.738], ["Ga", 0.7137, 0.6233, 0.8084], ["O", 0.3887, 0.8716, 0.6605], ["Ga", 0.7683, 0.3797, 0.6325], ["O", 0.7931, 0.0687, 0.5307], ["Ga", 0.4289, 0.1253, 0.7618], ["O", 0.2722, 0.2826, 0.5795], ["Ga", 0.322, 0.3995, 0.7751], ["O", 0.9402, 0.8675, 0.5575], ["O", 0.7362, 0.8568, 0.5387], ["O", 0.9463, 0.5561, 0.6358], ["O", 0.1198, 0.5662, 0.9928], ["O", 0.1856, 0.4731, 0.7859], ["Ga", 0.3252, 0.5705, 0.9226], ["O", 0.186, 0.4887, 0.6343], ["O", 0.9673, 0.1751, 0.5752], ["Ga", 0.7139, 0.1705, 0.7708], ["Ga", 0.8296, 0.4077, 0.769], ["Ga", 0.3426, 0.135, 0.9135], ["O", 0.0697, 0.3933, 0.951], ["O", 0.0499, 0.5712, 0.8333], ["O", 0.6534, 0.5436, 0.5498], ["Ga", 0.0705, 0.5446, 0.9364], ["O", 0.5837, 0.049, 0.663], ["O", 0.5493, 0.3687, 0.8578], ["O", 0.8187, 0.8327, 0.7479], ["O", 0.6064, 0.1146, 0.9833], ["Ga", 0.5727, 0.5462, 0.9353], ["Ga", 0.114, 0.0898, 0.7766], ["O", 0.9574, 0.6714, 0.6972], ["O", 0.8848, 0.2794, 0.5023], ["O", 0.1644, 0.2655, 0.5019], ["O", 0.2463, 0.0589, 0.948], ["O", 0.8303, 0.614, 0.8442], ["Ga", 0.6902, 0.369, 0.8384], ["O", 0.6497, 0.1374, 0.4704], ["Ga", 0.283, 0.9158, 0.6188], ["O", 0.4581, 0.5282, 0.8995], ["Ga", 0.859, 0.9334, 0.5154], ["O", 0.7735, 0.2862, 0.7438], ["O", 0.0727, 0.0152, 0.8724], ["O", 0.9773, 0.8177, 0.6329], ["O", 0.2275, 0.2254, 0.8927], ["O", 0.9835, 0.2307, 0.7182], ["Ga", 0.3802, 0.6076, 0.6208], ["O", 0.6336, 0.3405, 0.6094], ["O", 0.4605, 0.8189, 0.8643], ["O", 0.0486, 0.9322, 0.9495], ["O", 0.1319, 0.2078, 0.8113], ["O", 0.6779, 0.7903, 0.8173], ["O", 0.7643, 0.0342, 0.7906], ["O", 0.8471, 0.398, 0.6797], ["Ga", 0.0558, 0.8002, 0.5831], ["Ga", 0.6195, 0.6291, 0.6641], ["O", 0.4713, 0.0053, 0.9129], ["Ga", 0.5231, 0.5902, 0.7567], ["Ga", 0.8735, 0.9823, 0.7493], ["O", 0.8142, 0.427, 0.5783], ["O", 0.7993, 0.3903, 0.8759], ["O", 0.6716, 0.2846, 0.52], ["O", 0.9564, 0.8587, 0.8183], ["Ga", 0.2746, 0.2156, 0.625], ["O", 0.3306, 0.5857, 0.8399], ["Ga", 0.9951, 0.256, 0.8314], ["O", 0.1786, 0.2628, 0.6646], ["Ga", 0.3896, 0.4412, 0.5231], ["O", 0.8992, 0.1531, 0.8491], ["O", 0.3177, 0.7236, 0.9103], ["O", 0.6516, 0.1728, 0.8988], ["O", 0.8621, 0.8752, 0.4649], ["O", 0.3168, 0.0677, 0.631], ["O", 0.6651, 0.6497, 0.7569], ["O", 0.7116, 0.967, 0.9464], ["O", 0.0079, 0.0713, 0.6532], ["O", 0.6845, 0.7593, 0.8989], ["Ga", 0.7689, 0.8825, 0.9062], ["O", 0.3922, 0.1498, 0.8599], ["O", 0.9903, 0.9086, 0.7179], ["Ga", 0.0962, 0.0553, 0.9266], ["O", 0.9254, 0.509, 0.5027], ["Ga", 0.6492, 0.1252, 0.528], ["Ga", 0.1113, 0.3015, 0.9115], ["O", 0.3038, 0.9501, 0.8786], ["O", 0.8491, 0.3753, 0.9734], ["Ga", 0.4426, 0.1021, 0.6604], ["Ga", 0.5892, 0.7477, 0.8582], ["O", 0.7068, 0.5292, 0.6362], ["O", 0.5555, 0.7676, 0.6878], ["Ga", 0.8497, 0.2462, 0.6973], ["Ga", 0.5997, 0.0628, 0.9316], ["O", 0.3012, 0.8642, 0.7316], ["Ga", 0.0672, 0.5247, 0.605], ["O", 0.1636, 0.0843, 0.7245], ["O", 0.5214, 0.6634, 0.9611], ["Ga", 0.9247, 0.1479, 0.525], ["Ga", 0.7376, 0.1138, 0.8552], ["O", 0.1266, 0.6192, 0.4807], ["Ga", 0.6864, 0.7759, 0.7247], ["O", 0.8115, 0.2193, 0.644], ["Ga", 0.0612, 0.5373, 0.7653], ["O", 0.6012, 0.1239, 0.5797], ["Ga", 0.0252, 0.7285, 0.8265], ["O", 0.7129, 0.4643, 0.7974], ["Ga", 0.9344, 0.4782, 0.8558], ["O", 0.9103, 0.5177, 0.7491], ["Ga", 0.7774, 0.4249, 0.9277], ["Ga", 0.1949, 0.6194, 0.5337], ["O", 0.4187, 0.9982, 0.7945], ["Ga", 0.3364, 0.7252, 0.8552], ["O", 0.5144, 0.7585, 0.5308], ["O", 0.0463, 0.4084, 0.5679], ["O", 0.4519, 0.2264, 0.9397], ["Ga", 0.9439, 0.5133, 0.6923], ["Ga", 0.197, 0.5016, 0.8426], ["O", 0.2578, 0.7993, 0.8195], ["O", 0.1873, 0.8625, 0.5826], ["Ga", 0.0328, 0.9243, 0.6663], ["Ga", 0.264, 0.9841, 0.7026], ["O", 0.3823, 0.8663, 0.9723], ["Ga", 0.639, 0.031, 0.7139], ["O", 0.4824, 0.382, 0.5592], ["Ga", 0.3834, 0.866, 0.9165], ["O", 0.9246, 0.3765, 0.8097], ["Ga", 0.4834, 0.3483, 0.6128], ["O", 0.347, 0.6419, 0.6743], ["Ga", 0.918, 0.3975, 0.5366], ["Ga", 0.6581, 0.9277, 0.7992], ["O", 0.0458, 0.6932, 0.7718], ["O", 0.1813, 0.9239, 0.6631], ["O", 0.4783, 0.5435, 0.497], ["Ga", 0.5537, 0.2939, 0.9056], ["O", 0.0534, 0.6975, 0.9476], ["O", 0.3108, 0.4172, 0.716], ["O", 0.6893, 0.6696, 0.4768], ["O", 0.5509, 0.999, 0.5131], ["O", 0.5997, 0.0093, 0.8409], ["O", 0.8124, 0.708, 0.5997], ["O", 0.3337, 0.4866, 0.9662], ["O", 0.546, 0.5362, 0.7036], ["O", 0.5772, 0.1385, 0.7475], ["O", 0.7472, 0.7146, 0.6775], ["Ga", 0.8996, 0.1174, 0.617], ["O", 0.8835, 0.7876, 0.9108], ["Ga", 0.0304, 0.8166, 0.9174], ["O", 0.0855, 0.6494, 0.5717], ["O", 0.6228, 0.3939, 0.9386], ["O", 0.8078, 0.9834, 0.8695], ["Ga", 0.5897, 0.6364, 0.5121], ["Ga", 0.6608, 0.035, 0.6145], ["O", 0.9716, 0.0535, 0.7833], ["O", 0.3763, 0.3724, 0.4734], ["Ga", 0.1866, 0.4143, 0.6809], ["O", 0.1897, 0.5267, 0.8996], ["O", 0.6184, 0.8891, 0.6019], ["O", 0.457, 0.4734, 0.7846], ["O", 0.421, 0.2445, 0.6445], ["O", 0.7267, 0.5685, 0.9317], ["Ga", 0.8157, 0.6548, 0.8988], ["Ga", 0.4494, 0.0086, 0.8515], ["O", 0.8061, 0.9914, 0.6162], ["O", 0.3461, 0.2392, 0.781], ["Ga", 0.2772, 0.2346, 0.8363], ["Ga", 0.81, 0.855, 0.5871], ["Ga", 0.3689, 0.771, 0.5489], ["O", 0.3067, 0.3837, 0.8362], ["O", 0.6178, 0.9087, 0.7444], ["O", 0.1048, 0.7875, 0.8707], ["O", 0.0371, 0.1896, 0.9406], ["O", 0.6972, 0.2272, 0.8206], ["O", 0.9323, 0.5415, 0.9082], ["O", 0.1961, 0.9852, 0.8006], ["Ga", 0.6404, 0.3891, 0.5557], ["O", 0.2471, 0.4756, 0.5339], ["O", 0.4184, 0.4667, 0.6363]]}, "definitions": "The barrier for holes is the channel's valence edge less the insulator's, and that for electrons is the insulator's conduction edge less the channel's. By our own rule, the glass's valence edge passes over one filled level for every 20 anions, which in oxides usually puts it 0.2 to 0.7 eV under the highest, and with nitrogen can put it further. Its conduction edge passes over up to as many empty levels that are spread over fewer than ten atoms.", "run_times": ["r²SCAN and HSE06 on the channel's crystal in our DFT code (8 atoms): 64 s on 16 vCPUs (AMD EPYC).", "melt, quench and vibrations of the glass with PET-MAD, 6 runs (125 atoms): 2,142 to 2,286 s each on 4 vCPUs (AMD EPYC).", "r²SCAN relaxation of the glass in our DFT code, 6 runs (125 atoms): 135 to 645 s each on 16 vCPUs (AMD EPYC, Intel Xeon).", "levels of the glass in our DFT code, once with HSE06 and twice with dielectric-dependent PBE0, 6 runs (125 atoms): 434 to 827 s each on 16 vCPUs (AMD EPYC).", "melt and quench of the insulator on the channel with PET-MAD, 10 runs (285 atoms): 705 to 1,289 s each on 16 vCPUs (AMD EPYC, Intel Xeon).", "r²SCAN relaxation of the stack in our DFT code, 10 runs (285 atoms): 367 to 1,339 s each on 16 vCPUs (AMD EPYC, Intel Xeon)."]}